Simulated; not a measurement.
{"formula": "K2PaSbO6", "space_group": "P4/mmm", "property": "effective masses", "method": {"name": "r²SCAN without spin–orbit coupling or phonons, as the bare bands' conductivity masses, averaged over each edge's carriers at 300 K", "program": "The DFT code and BoltzTraP2 26.3.1", "known_error": "We have no test on f bands, whose masses depend strongly on the functional."}, "notes": ["A carrier's mass is the harmonic mean over directions.", "The distance to the next band is the least at one k-point, among the states within 0.1 eV of the edge.", "A density-of-states mass gives the effective density of states at 300 K, and can lie under the conductivity mass where a band isn't parabolic.", "In reality an actinide's 5f bands are much changed by spin–orbit coupling and by correlation, which are left out, so the figures for any edge that is made of them are only a rough guide.", "The remaining notes are on the crystal's structure and ground state.", "Few compounds of Pa have been made, so a missing competing phase is likelier than usual.", "Where empty 5f levels set the gap, that in r²SCAN can be far narrower than a hybrid functional's, and we haven't tested it against measurement."], "caution": "The crystal's structure or ground state is in some doubt; see the notes after the results.", "values": {"electron_mass_mₑ": 1.2, "electron_masses_by_direction_mₑ": {"in the ab plane": 1.6, "along c": 0.81}, "electron_density_of_states_mass_mₑ": 1.1, "effective_density_of_conduction_states_at_300_K_per_cm3": 2.9e+19, "conduction_bottom_at": "M", "distance_to_the_next_conduction_band_eV": 0.26, "hole_mass_mₑ": 2.9, "hole_masses_by_direction_mₑ": {"in the ab plane": 4.3, "along c": 1.8}, "hole_density_of_states_mass_mₑ": 6.0, "effective_density_of_valence_states_at_300_K_per_cm3": 3.7e+20, "valence_top_at": "Z", "distance_to_the_next_valence_band_eV": 0.0}, "structure": {"cell": {"a": 5.878, "c": 4.198}, "sites": [["K", "2e", 0, 0.5, 0.5], ["Pa", "1a", 0, 0, 0], ["Sb", "1c", 0.5, 0.5, 0], ["O", "1b", 0, 0, 0.5], ["O", "1d", 0.5, 0.5, 0.5], ["O", "4j", 0.2615, 0.2615, 0]], "relaxed_in": "r²SCAN", "starting_structure": "a calculated one from the Alexandria database"}, "ground_state": {"method": "r²SCAN", "program": "dft", "energy_above_hull_meV_per_atom": 49, "magnetic_order": "none"}, "notes_on_the_results": {"notes": ["Two bands meet at the valence top, to within 5 meV.", "The remaining notes are on the crystal's structure and ground state.", "The crystal lies 49 meV per atom above another structure of this formula, one from our own calculations in space group Fm-3m."]}, "run_times": {"this_property": ["r²SCAN single point with band energies (10 atoms, 72 k-points, bands at 48 k-points): 9 s on 4 vCPUs (Intel Xeon).", "r²SCAN single point with band energies, 4 runs (10 atoms, 72 k-points): from 8 s (bands at 320 k-points) to 10 s (bands at 247 k-points) on 16 vCPUs (Intel Xeon), summing to 36 s.", "BoltzTraP2, band interpolation and Boltzmann transport (10 atoms, 5 bands, 415 irreducible k-points): 4 s on 4 vCPUs (Intel Xeon).", "Together these used 10 vCPU-minutes."]}}